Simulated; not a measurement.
{"formula": "Cs3Pb2CeSe6", "space_group": "C2/m", "property": "electric field gradients and quadrupole couplings", "method": {"name": "r²SCAN+rVV10", "program": "dft", "known_error": "In our tests on 74 crystals, 83 quadrupole couplings of various elements lay typically 10% from the measured ones, and within 25% four times in five, though small ones can be far off."}, "notes": ["The gradients are for atoms at rest. Vzz is the tensor's principal value of largest size. A coupling is the size of eQVzz/h, for the isotope's tabulated quadrupole moment Q (Stone, IAEA, INDC(NDS)-0833, 2021). A site's number counts its element's sites in the structure's order.", "Spin–orbit coupling is left out, which can move the gradients at and beside Pb and Ce. In our tests it moved some heavy elements' by next to nothing, and Bi's in Bi₂Se₃ by over half.", "We haven't compared a gradient at Pb with measurement, so the known error doesn't cover it.", "The remaining notes are on the crystal's structure and ground state.", "r²SCAN leaves the 4f electron of trivalent Ce at the Fermi level, which can make an insulator a metal. A partly filled 4f shell has several states in r²SCAN, and a calculation can end in one that is up to 0.1 eV per atom above the lowest."], "caution": "Some of these results are doubtful; see the notes after them.", "values": {"sites": {"Cs1": {"Vzz_1e21_V_per_m2": -13.3, "asymmetry": 0.21, "Vzz_axis": "at 40° to its shortest bond (to Se)", "isotope": "133Cs", "quadrupole_coupling_size_MHz": 1.11, "highest_NQR_line_MHz": 0.236}, "Cs2": {"Vzz_1e21_V_per_m2": -13.1, "asymmetry": 0.1, "Vzz_axis": "at 41° to its shortest bond (to Se)", "isotope": "133Cs", "quadrupole_coupling_size_MHz": 1.08, "highest_NQR_line_MHz": 0.232}, "Pb": {"Vzz_1e21_V_per_m2": -0.91, "asymmetry": 0.11}, "Ce": {"Vzz_1e21_V_per_m2": null}, "Se1": {"Vzz_1e21_V_per_m2": -11.2, "asymmetry": 0.21}, "Se2": {"Vzz_1e21_V_per_m2": -11.2, "asymmetry": 0.38}}}, "structure": {"cell": {"a": 7.55, "b": 13.059, "c": 8.658, "beta": 106.74}, "sites": [["Cs", "2a", 0, 0, 0], ["Cs", "4g", 0, 0.3256, 0], ["Pb", "4h", 0, 0.1657, 0.5], ["Ce", "2d", 0, 0.5, 0.5], ["Se", "4i", 0.2483, 0, 0.6947], ["Se", "8j", 0.222, 0.3413, 0.6908]], "relaxed_in": "r²SCAN+rVV10", "starting_structure": "a calculated one from the Alexandria database"}, "ground_state": {"method": "r²SCAN+rVV10", "program": "dft", "energy_above_hull_meV_per_atom": 45, "magnetic_order": "none"}, "notes_on_the_results": {"notes": ["In 10²¹ V/m², Vzz comes out as +3.62 (asymmetry 0.24) at Ce. That isn't given as a value, since the f shell may be partly filled, and this calculation can't be relied on for which of its orbitals are filled.", "At Pb, Se1 and Se2, a coarser mesh of k-points may change the gradient by up to a quarter, or by 0.04 × 10²¹ V/m² where it is small.", "The remaining notes are on the crystal's structure and ground state.", "The ground state's Fermi level lies about 0.2 eV below a gap of about 0.7 eV, with 1 hole between them for every 12 atoms."]}, "run_times": {"this_property": ["r²SCAN+rVV10 single point with electric field gradients, 2 runs (12 atoms): 2.1 min (245 k-points) and 2.3 min (480 k-points) on 16 vCPUs (Intel Xeon)."]}}